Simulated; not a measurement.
{"formula": "Nb5Ir", "space_group": "Cmmm", "property": "Mössbauer parameters", "of": {"nucleus": "193Ir"}, "method": {"name": "r²SCAN", "program": "dft", "known_error": "These runs use's own PAW data, which differ from the ground state's."}, "notes": ["Spin–orbit coupling is left out, which can move the gradients at and beside Ir. In our tests it moved some heavy elements' by next to nothing, and Bi's in Bi₂Se₃ by over half."], "caution": "The crystal's structure or ground state is in some doubt; see the notes after the results.", "values": {"sites": {"Ir": {"isomer_shift_mm_per_s": 1.48, "quadrupole_splitting_mm_per_s": 4.29, "Vzz_1e21_V_per_m2": 27.6, "asymmetry": 0.21, "Vzz_axis": "along c"}}}, "structure": {"cell": {"a": 4.603, "b": 13.726, "c": 3.271}, "sites": [["Nb", "2a", 0, 0, 0], ["Nb", "4i", 0, 0.3357, 0], ["Nb", "4j", 0, 0.1643, 0.5], ["Ir", "2c", 0.5, 0, 0.5]], "relaxed_in": "r²SCAN", "starting_structure": "a calculated one from the Alexandria database"}, "ground_state": {"method": "r²SCAN", "program": "dft", "energy_above_hull_meV_per_atom": 55, "magnetic_order": "none"}, "notes_on_the_results": {"notes": ["The parameters are for atoms at rest. Velocities are for the γ ray of 73 keV. The splitting has the sign of eQVzz, for the ground level's tabulated quadrupole moment Q of +751 mb (Stone, IAEA, INDC(NDS)-0833, 2021).", "By Löwdin's projections in the DFT code, Ir's d orbitals hold 7.85 electrons, and dxy + dx²−y² − (dxz + dyz)/2 − dz² is −0.01, with z along the axis of Vzz. These counts move charge from anions to cations, so they compare only between sites with like neighbours, and to about 0.03 electron. A positive imbalance makes Vzz more positive, but uneven p orbitals, which aren't counted, often outweigh it.", "The isomer shift is against Ir metal, from the density at the nucleus by a straight line that is fitted to the measured shifts of 7 sites. So few sites make the known error itself unsure, and five of them are complex ions, which we calculated in salts of our own choice.", "The remaining notes are on the crystal's structure and ground state.", "Another structure of this formula, one from Alexandria in space group Cmmm too but with its atoms arranged differently, lies 28 meV per atom below the crystal."]}, "run_times": {"this_property": ["r²SCAN single point with electric field gradients (6 atoms, 3,900 k-points): 79 s on 4 vCPUs (Intel Xeon).", "r²SCAN single point with electric field gradients on a coarser k-mesh as a check (6 atoms, 1,800 k-points): 44 s on 4 vCPUs (Intel Xeon).", "r²SCAN single point (6 atoms, 864 k-points): 30 s on 4 vCPUs (Intel Xeon).", "Together these used 10 vCPU-minutes."]}}